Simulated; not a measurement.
{"formula": "Li4NiSi2O7", "space_group": "P1", "property": "effective masses", "method": {"name": "r²SCAN+U without spin–orbit coupling or phonons, as the bare bands' conductivity masses, averaged over each edge's carriers at 300 K", "program": "The DFT code and BoltzTraP2 26.3.1"}, "notes": ["A carrier's mass is the harmonic mean over directions.", "The distance to the next band is the least at one k-point, among the states within 0.1 eV of the edge.", "The moments are held in their order, which a real crystal may have lost at 300 K. Another order, even of nearly the same energy, can halve or double a heavy mass.", "Values are capped at 50 mₑ. A heavier mass is only rough, and the interpolation's noise can make it far too light.", "These masses can depend strongly on the U, and with the same U two codes differed by a quarter in one of our tests. Real carriers in such a crystal may hop as small polarons, which are left out.", "The remaining notes are on the crystal's structure and ground state.", "In our tests on oxides of divalent Mn or Ni, the gap in r²SCAN with a U was mostly too narrow, by up to 1.8 eV.", "r²SCAN+U can choose the wrong magnetic order, or give one to a crystal that really has none."], "caution": "Some of these results are doubtful; see the notes after them.", "structure": {"cell": {"a": 4.449, "b": 5.204, "c": 6.704, "alpha": 98.72, "beta": 91.49, "gamma": 114.73}, "sites": [["Li", "1a", 0, 0, 0], ["Li", "1a", 0.1281, 0.2699, 0.4215], ["Li", "1a", 0.4226, 0.863, 0.2958], ["Li", "1a", 0.5796, 0.1521, 0.7072], ["Ni", "1a", 0.3083, 0.6005, 0.8651], ["Si", "1a", 0.7204, 0.4146, 0.1417], ["Si", "1a", 0.8801, 0.7164, 0.5647], ["O", "1a", 0.0538, 0.6701, 0.0839], ["O", "1a", 0.2047, 0.9735, 0.5101], ["O", "1a", 0.4215, 0.3052, 0.9596], ["O", "1a", 0.6057, 0.5627, 0.353], ["O", "1a", 0.7005, 0.834, 0.7406], ["O", "1a", 0.7855, 0.1502, 0.195], ["O", "1a", 0.9644, 0.4627, 0.6315]], "relaxed_in": "r²SCAN+U (U = 2.4 eV on Ni)", "starting_structure": "a calculated one from the Materials Project"}, "values": {"electron_mass_mₑ": 39, "electron_masses_by_direction_mₑ": {"at 9° from [110]": 23, "at 14° from [1−11]": 34, "at 3° from [1−1−1]": "over 50"}, "electron_density_of_states_mass_mₑ": 17, "effective_density_of_conduction_states_at_300_K_per_cm3": 1.7e+21, "distance_to_the_next_conduction_band_of_its_spin_eV": 0.38, "hole_mass_mₑ": 15, "hole_masses_by_direction_mₑ": {"at 7° from [10−1]": 6.3, "at 27° from a": 22, "normal to the ac plane": "over 50"}, "hole_density_of_states_mass_mₑ": 16, "effective_density_of_valence_states_at_300_K_per_cm3": 1.6e+21, "distance_to_the_next_valence_band_of_its_spin_eV": 0.06}, "ground_state": {"method": "r²SCAN+U", "program": "dft", "energy_above_hull_meV_per_atom": 45, "magnetic_order": "antiferromagnetic"}, "notes_on_the_results": {"notes": ["Electrons: 22.7 mₑ at 9° from [110], 33.7 at 14° from [1−11] and 320 at 3° from [1−1−1], with a harmonic mean of 39.0. Their density-of-states mass, with all bands and valleys, is 16.6 mₑ. At the edge's own wavevector, the next band of its spin lies 0.45 eV higher. Among the states within 0.1 eV of the edge, that vertical distance falls to about 0.38 eV.", "Holes: 6.33 mₑ at 7° from [10−1], 22.5 at 27° from a and 240 normal to the ac plane, with a harmonic mean of 14.5. Their density-of-states mass, with all bands and valleys, is 15.8 mₑ. At the edge's own wavevector, the next band of its spin lies 0.14 eV lower. Among the states within 0.1 eV of the edge, that vertical distance falls to about 0.06 eV.", "The magnetic cell is twice as large as the crystal's primitive cell. That folds the bands, so the next band can be the same one, brought from another wavevector.", "The remaining notes are on the crystal's structure and ground state.", "Another structure of this formula, one from the Materials Project in space group Cc, lies 9 meV per atom below the crystal."], "on_the_method": {"known_error": "We have no test on magnets or on bands as narrow as its electrons' and holes', whose masses depend strongly on the functional and the U, and whose real carriers often hop as small polarons."}}, "run_times": {"this_property": ["r²SCAN+U single point with band energies, 4 runs (28 atoms, 147 k-points, spin-polarised): from 78 s (bands at 101 k-points) to 4.7 min (bands at 320 k-points) on 16 vCPUs (Intel Xeon), summing to 13 min.", "BoltzTraP2, band interpolation and Boltzmann transport (28 atoms, 12 bands, 372 irreducible k-points): 6 s on 4 vCPUs (AMD EPYC).", "Together these used 3.3 vCPU-hours."]}}